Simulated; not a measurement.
{"formula": "Zn2Co3O8", "space_group": "P6_3mc", "property": "dielectric response", "method": {"name": "r²SCAN+U (U = 2.3 eV on Co) finite displacements for the vibrations and the Born charges, by forces and Berry phases, and HSE06 perturbation theory for the electronic permittivity, at 0 K, in its magnetic order and averaged over that order's domains", "program": "dft", "known_error": "In our tests of this method on magnetic insulators in which HSE06 gave a value, most of them with a U, the electronic permittivity was typically 5% from the measured one (12 crystals, whose mean errors reached 10%), and the static one typically 7% (15, many measured at room temperature, whose mean errors reached 21%)."}, "notes": ["Perturbation theory here doesn't take r²SCAN with spin, so the electronic permittivity is HSE06's, on the same structure.", "The indices and the reflectance, at normal incidence, hold well below the gap and above the vibrations, and the polarisability is by Clausius and Mossotti's relation. A single permittivity is a mean over directions, and the single index and the reflectance follow from the mean electronic permittivity. The principal indices are listed lowest first, and the birefringence is their spread.", "Tensors have x along a and y in the plane of a and b, and a Born tensor is that of the atom at its site's listed position, with a row for each direction of the field. An element's sites are numbered in the structure's order.", "The listed frequencies are harmonic, at Γ and transverse, with each degenerate set given once. Stability away from Γ wasn't calculated.", "The static permittivity is for a cell that keeps its shape, so it leaves out any part from a piezoelectric strain.", "The remaining notes are on the crystal's structure and ground state.", "In our tests on oxides, the gap in r²SCAN with a U missed measured ones by 0.5 eV on average, and was about as often too wide as too narrow.", "r²SCAN+U can choose the wrong magnetic order, or give one to a crystal that really has none."], "caution": "Some of these results are doubtful; see the notes after them.", "structure": {"cell": {"a": 5.645, "c": 9.215}, "sites": [["Zn", "2b", "1/3", "2/3", 0], ["Zn", "2b", "1/3", "2/3", 0.3956], ["Co", "6c", 0.1639, 0.8361, 0.6812], ["O", "2a", 0, 0, 0.0746], ["O", "2b", "1/3", "2/3", 0.7886], ["O", "6c", 0.1569, 0.8431, 0.2804], ["O", "6c", 0.4815, 0.5185, 0.5658]], "relaxed_in": "r²SCAN+U (U = 2.3 eV on Co)", "starting_structure": "a calculated one from the Materials Project"}, "values": {"static_permittivity": 13.0, "electronic_permittivity": 7.2, "ionic_permittivity": 5.8, "refractive_index": 2.68, "principal_refractive_indices": [2.188, 2.9, 2.9], "birefringence": 0.712, "reflectance_below_the_gap": 0.209, "electronic_polarisability_Å3_per_formula_unit": 20.5, "static_permittivity_tensor": [[15.1, 0, 0], [0, 15.1, 0], [0, 0, 8.86]], "electronic_permittivity_tensor": [[8.41, 0, 0], [0, 8.41, 0], [0, 0, 4.79]], "born_charges_e": [{"site": "Zn1", "mean": 2.22, "tensor": [[2.06, 0, 0], [0, 2.06, 0], [0, 0, 2.53]]}, {"site": "Zn2", "mean": 2.89, "tensor": [[2.49, 0, 0], [0, 2.49, 0], [0, 0, 3.68]]}, {"site": "Co", "mean": 3.38, "tensor": [[4.82, -0.64, -1.86], [-0.64, 4.07, 1.08], [-0.57, 0.33, 1.26]]}, {"site": "O1", "mean": -1.34, "tensor": [[-1.78, 0, 0], [0, -1.78, 0], [0, 0, -0.47]]}, {"site": "O2", "mean": -1.99, "tensor": [[-2.21, 0, 0], [0, -2.21, 0], [0, 0, -1.56]]}, {"site": "O3", "mean": -1.89, "tensor": [[-1.84, -0.72, -0.27], [-0.72, -2.67, 0.16], [-0.51, 0.29, -1.14]]}, {"site": "O4", "mean": -2.09, "tensor": [[-2.0, -0.64, 0.19], [-0.64, -2.75, -0.11], [0.29, -0.17, -1.51]]}], "infrared_active_frequencies_cm-1": [175, 176, 184, 225, 268, 294, 398, 399, 403, 477, 492, 508, 527, 554, 575, 593, 645, 656, 661, 699, 727], "permittivity_that_each_adds": [0.53, 0.01, 0.01, 1.03, 0.08, 0.1, 0.0, 0.55, 0.48, 0.05, 0.1, 0.1, 1.24, 0.1, 0.01, 1.07, 0.08, 0.0, 0.11, 0.15, 0.01], "other_optical_frequencies_cm-1": [79, 137, 153, 195, 196, 225, 228, 229, 268, 301, 392, 395, 409, 441, 446, 480, 496, 508, 517, 520, 524, 553, 581, 597, 639, 652, 673, 710, 746], "highest_polar_longitudinal_frequency_cm-1": 744}, "ground_state": {"method": "r²SCAN+U", "program": "dft", "energy_above_hull_meV_per_atom": 112, "magnetic_order": "antiferromagnetic"}, "notes_on_the_results": {"notes": ["Of the 5.80 that the ions add to the mean permittivity, 1.24 comes from the vibration at 527 cm⁻¹ (kinetic energy 91% O), 1.07 from that at 593 cm⁻¹ (83% O and 15% Co) and 1.03 from that at 225 cm⁻¹ (67% Zn, 19% O and 13% Co). The lowest vibration that adds 0.1 or more is at 175 cm⁻¹ (75% Zn and 17% Co), and adds 0.53. The polar vibrations' mean frequency, weighted by what each adds and taken over inverse squares, is 320 cm⁻¹.", "The lowest optical vibration's kinetic energy is 51% Co, 31% O and 18% Zn, and the highest one's 82% O and 18% Co.", "Where the gap without exact exchange is narrow or closed, as it is here, HSE06's electronic permittivity can be far off.", "For comparison, the crystal was relaxed again and calculated wholly in PBEsol, with a U of 3.32 eV on Co. Its volume there is 0.5% smaller. Its gap on the k-mesh is then 0.88 eV. That gives a mean electronic permittivity of 10.90 and a static one of 16.5, with the lowest vibration at 78 cm⁻¹. That relaxation, and any run in PBEsol with phonons or Berry phases, count in this record's times, but not in its values.", "The remaining notes are on the crystal's structure and ground state.", "Learned potentials relaxed some other structures of this formula and put them higher, and DFT didn't calculate them, so one may still be lower."]}, "run_times": {"this_property": ["r²SCAN+U finite-difference Γ-point phonons with their ground state (52 atoms, 54 k-points, spin-polarised): 45 min on 16 vCPUs (AMD EPYC).", "r²SCAN+U single point with Berry-phase polarisation, 47 runs (52 atoms, 112 k-points, spin-polarised): 75 s to 6.7 min each on 16 vCPUs, summing to 2.3 h.", "HSE06 single point (52 atoms, 16 k-points, spin-polarised): 43 min on 16 vCPUs (AMD EPYC).", "HSE06 DFPT permittivity and Born charges with their ground state (52 atoms, 16 k-points, further k-points of its own for the field's response, spin-polarised): 26 min on 32 vCPUs (Intel Xeon).", "PBEsol+U single point, 2 runs (52 atoms, 24 k-points, spin-polarised): 36 to 75 s each on 4 vCPUs.", "PBEsol+U single point, 2 runs (52 atoms, spin-polarised): 37 s (90 k-points) and 41 s (96 k-points) on 16 vCPUs (AMD EPYC).", "PBEsol+U search for the lowest filling of the orbitals (52 atoms, 8 k-points, spin-polarised, light settings): 3.1 min on 4 vCPUs (Intel Xeon).", "PBEsol+U relaxation (52 atoms, 54 k-points, spin-polarised, 5 steps): 86 s on 16 vCPUs (Intel Xeon).", "PBEsol+U single point with band energies, 2 runs (52 atoms, 90 k-points, spin-polarised): 88 s (bands at 34 k-points) and 3.2 min (bands at 70 k-points) on 16 vCPUs (Intel Xeon).", "PBEsol+U DFPT Γ-point phonons, permittivity and Born charges with their ground state (52 atoms, 54 k-points, further k-points of its own for the field's response, spin-polarised): 21 min on 16 vCPUs (AMD EPYC).", "Together these used 83 vCPU-hours."]}}